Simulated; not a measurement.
{"formula": "KCu4AsS4", "space_group": "P2_1", "property": "self-trapping of a carrier as a small polaron", "of": {"carrier": "hole"}, "method": {"name": "r²SCAN supercell at one k-point, searched from several distortions in PBEsol, with the carrier's self-interaction avoided by taking its energy from an orbital of the distorted, neutral cell and its forces from a run with a twentieth of it", "program": "VASP 6.6.1, with our DFT code for the permittivities", "known_error": "In 34 cases in oxides and halides, of which only three were free holes, it agreed with measurement on whether a carrier traps itself."}, "notes": ["Only a few of the crystal's bonds and sites were distorted, so a trap elsewhere isn't ruled out.", "The remaining notes are on the crystal's structure and ground state.", "r²SCAN puts Cu's and Ag's filled d levels too high, so such a compound's gap is typically 0.6 to 1.1 eV too narrow, and can close."], "values": {"trapping_energy_eV": 0.0}, "structure": {"cell": {"a": 6.498, "b": 6.388, "c": 9.571, "beta": 102.97}, "sites": [["K", "2a", 0.1749, 0, 0.1363], ["Cu", "2a", 0.1347, 0.4907, 0.3889], ["Cu", "2a", 0.2065, 0.143, 0.5462], ["Cu", "2a", 0.4242, 0.1156, 0.8739], ["Cu", "2a", 0.48, 0.8543, 0.514], ["As", "2a", 0.3014, 0.6392, 0.7474], ["S", "2a", 0.0375, 0.4421, 0.6017], ["S", "2a", 0.1138, 0.9059, 0.8082], ["S", "2a", 0.3438, 0.4379, 0.9481], ["S", "2a", 0.4391, 0.622, 0.341]], "relaxed_in": "r²SCAN", "starting_structure": "a measured one from the Crystallography Open Database"}, "ground_state": {"method": "r²SCAN", "program": "our DFT code", "energy_above_hull_meV_per_atom": 21, "magnetic_order": "none"}, "notes_on_the_results": {"notes": ["The supercell has 80 atoms, and its images lie 12.1 Å apart. In that cell, at one mean-value k-point, away from Γ, VASP relaxed eight starting distortions with PBEsol, in which none bound the hole, and then the likeliest of them with r²SCAN. In r²SCAN, at that k-point, the undistorted cell's highest filled orbital is 69% on Cu and 29% on S, counting only what lies within spheres about the atoms.", "No self-trapped hole was found. From the likeliest starting structure it spread too far to count as localised in both functionals, even when the forces that it exerts on the atoms were artificially increased. So the trapping energy is given as 0. A large polaron, wider than the cell, isn't ruled out.", "A starting distortion around a single atom was calculated for Cu, S and As, and for no other element. A lower state may have been missed, since the starting structures covered two of the four sites of Cu and two of the four sites of S."]}, "run_times": {"this_property": ["Our DFT code, r²SCAN single point (20 atoms, 24 k-points): 24 s on 4 vCPUs (AMD EPYC).", "Our DFT code, r²SCAN DFPT Γ-point phonons, permittivity and Born charges with their ground state (20 atoms, 60 k-points, further k-points of its own for the field's response): 3.3 min on 16 vCPUs (AMD EPYC).", "pydefect, finite-size charge corrections, 3 runs: 2 to 3 s each on 4 vCPUs, summing to 7 s."]}}